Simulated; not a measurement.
{"formula": "C4H4ClN3", "space_group": "P2_1/c", "property": "spin–orbit splittings at the band edges", "method": {"name": "r²SCAN with spin–orbit coupling", "program": "dft", "known_error": "In our tests on 11 semiconductors with no atom heavier than tellurium, r²SCAN's split-off energies were typically 5% under the measured ones (in Carrier and Wei, arXiv:cond-mat/0403409), while its gaps are usually too narrow, and its spin splittings have had only one test against measurement (Sakano et al., arXiv:1205.3005)."}, "notes": ["The bands, and so the gap, were made self-consistent with spin–orbit coupling, with no atom moved.", "The crystal has an inversion, which with time reversal keeps every level twofold, so no band's spins are split.", "Coordinates of k are in the reciprocal axes of the conventional cell.", "The remaining notes are on the crystal's structure and ground state.", "In a crystal of molecules, the gap in r²SCAN+rVV10 was typically 35 to 45% narrower than by G₀W₀ in our tests."], "caution": "The crystal's structure or ground state is in some doubt; see the notes after the results.", "values": {"r²SCAN_gap_without_the_coupling_eV": 2.58, "r²SCAN_gap_with_the_coupling_eV": 2.58, "valence_top_at": "near k = (0.5, 0.25, 0)", "conduction_bottom_at": "zone-boundary point k = (0.5, 0, 0)", "valence_spin_splitting_meV": 0, "valence_spin_splitting_coefficient_α_eV_Å": 0, "conduction_spin_splitting_meV": 0, "conduction_spin_splitting_coefficient_α_eV_Å": 0}, "structure": {"cell": {"a": 7.057, "b": 6.555, "c": 10.996, "beta": 104.2}, "sites": [["C", "4e", 0.1772, 0.2181, 0.1331], ["C", "4e", 0.269, 0.1274, 0.7177], ["C", "4e", 0.2817, 0.5615, 0.0383], ["C", "4e", 0.3228, 0.5484, 0.1692], ["H", "4e", 0.0373, 0.5576, 0.6148], ["H", "4e", 0.1341, 0.0298, 0.2695], ["H", "4e", 0.2926, 0.151, 0.8179], ["H", "4e", 0.3906, 0.6744, 0.2274], ["N", "4e", 0.1263, 0.0395, 0.176], ["N", "4e", 0.1398, 0.2454, 0.0079], ["N", "4e", 0.1932, 0.0811, 0.4619], ["Cl", "4e", 0.3461, 0.7187, 0.4704]], "relaxed_in": "r²SCAN+rVV10", "starting_structure": "a measured one from the Crystallography Open Database"}, "ground_state": {"method": "r²SCAN+rVV10", "program": "dft", "energy_above_hull_meV_per_atom": 341, "magnetic_order": "none"}, "notes_on_the_results": {"notes": ["Without the coupling, neither edge is a threefold level that lies clear of the other bands, so no split-off energy is given.", "The remaining notes are on the crystal's structure and ground state.", "Its volume ends 8% smaller and its cell's a ends 6% shorter than in the measured structure from which it began. The calculation leaves out thermal and zero-point expansion.", "Another structure of this formula, a measured one (COD 2233704) in space group P2_1/c too, made of separate C₄H₄N₃Cl molecules whose atoms are bonded differently, lies 94 meV per atom below the crystal."]}, "run_times": {"this_property": ["r²SCAN single point, 2 runs (48 atoms): 3 s (24 k-points) and 7 s (90 k-points) on 16 vCPUs (AMD EPYC).", "r²SCAN single point with band energies, 3 runs (48 atoms, 24 k-points): from 7 s (bands at 45 k-points) to 24 s (bands at 77 k-points) on 16 vCPUs, summing to 42 s.", "r²SCAN+SOC single point with band energies (48 atoms, 24 k-points, with a search for the band edges over many further k-points): 10 s on 16 vCPUs (AMD EPYC).", "Together these used 17 vCPU-minutes."]}}